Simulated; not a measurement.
{"formula": "Ca2LaMgN", "space_group": "P4/mmm", "property": "Bader charges", "method": {"name": "r²SCAN+rVV10, with Bader's analysis of the density", "program": "our DFT code", "known_error": "In our tests on over 100 crystals, our DFT code's and VASP's mean charges of an element differed by 0.01 e in the median, and by about 0.3 e at most, in perchlorates, where our DFT code's match a calculation with all the electrons."}, "notes": ["A Bader charge is not an oxidation state: in a salt it's usually smaller, and in an alloy it also counts how the atoms share the space.", "Our own script averages the atoms' charges, and gives any maximum of the density on a bond between two like atoms of a non-metal or metalloid to those atoms.", "Electrons between the atoms, as in an electride, count as an atom's unless the density has a maximum there."], "caution": "The crystal's structure or ground state is in some doubt; see the notes after the results.", "structure": {"cell": {"a": 5.096, "c": 5.008}, "sites": [["Ca", "2e", 0, 0.5, 0.5], ["La", "1a", 0, 0, 0], ["Mg", "1c", 0.5, 0.5, 0], ["N", "1b", 0, 0, 0.5]], "relaxed_in": "r²SCAN+rVV10", "starting_structure": "a calculated one from the Alexandria database"}, "values": {"mean_charges_e": {"Ca": 1.26, "La": 1.05, "Mg": -1.59, "N": -1.98}, "mean_basin_volumes_Å3": {"Ca": 16.5, "La": 29.6, "Mg": 47.5, "N": 19.9}}, "ground_state": {"method": "r²SCAN+rVV10", "program": "our DFT code", "energy_above_hull_meV_per_atom": 71, "magnetic_order": "antiferromagnetic"}, "notes_on_the_results": {"notes": ["The remaining notes are on the crystal's structure and ground state.", "Only some starts reach its moments, and DFT often gives such a metal moments that the real one lacks, so this one's may not be real."]}, "run_times": {"this_property": ["Our DFT code, r²SCAN+rVV10 single point with Bader charges (10 atoms, 384 k-points, spin-polarised): 28 s on 16 vCPUs (AMD EPYC)."]}}